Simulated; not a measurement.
{"series": "Permittivity and gap: rutile TiO₂ with 1 Zr for Ti in 8 formula units, as a (hkl) film clamped to the lattice of RuO₂", "what_changes": "the film's plane", "about": "These values are gathered from the members' own records, and the series may have further members that aren't given here. A pair of members is compared in the methods that have both. The methods disagree on it if two put it in opposite orders, each by more than any stated margin, and it's otherwise too close to tell if one is within that margin. Signs are counted likewise. A percentage is null where the mean size is within the margin. Agreement between methods doesn't show that they're right.", "quantities": [{"quantity": "1000 over the static permittivity normal to the film", "methods_and_checks": ["DFT in VASP at 0 K, in small ordered cells, from structures that the learned potential PET-MAD proposed. Each functional has its own relaxations. A ferroelectric cell's permittivity is that of one frozen domain. So a dopant or strain that makes it more polar can lower it here, and yet raise it at room temperature, by bringing the Curie point nearer. No such permittivity has a check against measurements. Of the checks against measurements that bear on such cells, r²SCAN+rVV10 passed 1 and missed 4, as the members' records say. It missed the check of changes with doping and alloying. A doped cell is one arrangement in one shape of cell, either of which can decide the sign of a change. Undoped rutile TiO₂ is much too soft here. Its permittivity in r²SCAN+rVV10 is about 270 along a and 440 along c, against a measured 90 and 167 at room temperature, and 115 and 251 at 4 K (Samara and Peercy). So it probably turns polar too readily with strain or dopants. In PBEsol even the stress-free crystal distorts, by its vibration at (½, ½, ¼), which the real one doesn't."], "members": [{"member": "(101)", "note": "By formal charges, its ions' shifts give a polarisation in µC/cm² of 0 in r²SCAN+rVV10, 0 in PBEsol and 2.7 in the LDA. Its own record lists a doubt.", "r²SCAN+rVV10": 2.6, "PBEsol": 1.8, "LDA": 2.8}, {"member": "(110)", "note": "By formal charges, its ions' shifts give a polarisation in µC/cm² of 4 in r²SCAN+rVV10, 4.9 in PBEsol and 4.1 in the LDA. Its own record lists a doubt.", "r²SCAN+rVV10": 3.6, "PBEsol": 3.6, "LDA": 5.6}], "agreement": {"margin": 0.3, "all methods": {"on_each_member's_sign": {"agree": 2, "disagree": 0}, "on_each_pair's_order": {"agree": 1, "disagree": 0}}, "PBEsol against r²SCAN+rVV10": {"on_each_member's_sign": {"agree": 2, "disagree": 0}, "on_each_pair's_order": {"agree": 1, "disagree": 0}, "mean_difference": -0.4, "mean_absolute_difference_as_percent_of_the_mean_size": 12.9, "mean_absolute_difference_in_changes_between_members_as_percent_of_their_mean_size": 80.0}, "LDA against r²SCAN+rVV10": {"on_each_member's_sign": {"agree": 2, "disagree": 0}, "on_each_pair's_order": {"agree": 1, "disagree": 0}, "mean_difference": 1.1, "mean_absolute_difference_as_percent_of_the_mean_size": 35.5, "mean_absolute_difference_in_changes_between_members_as_percent_of_their_mean_size": 180.0}}}, {"quantity": "1000 over the mean static permittivity", "methods_and_checks": ["DFT in VASP at 0 K, in small ordered cells, from structures that the learned potential PET-MAD proposed. Each functional has its own relaxations. A ferroelectric cell's permittivity is that of one frozen domain. So a dopant or strain that makes it more polar can lower it here, and yet raise it at room temperature, by bringing the Curie point nearer. No such permittivity has a check against measurements. Of the checks against measurements that bear on such cells, r²SCAN+rVV10 passed 1 and missed 4, as the members' records say. It missed the check of changes with doping and alloying. A doped cell is one arrangement in one shape of cell, either of which can decide the sign of a change. Undoped rutile TiO₂ is much too soft here. Its permittivity in r²SCAN+rVV10 is about 270 along a and 440 along c, against a measured 90 and 167 at room temperature, and 115 and 251 at 4 K (Samara and Peercy). So it probably turns polar too readily with strain or dopants. In PBEsol even the stress-free crystal distorts, by its vibration at (½, ½, ¼), which the real one doesn't."], "members": [{"member": "(101)", "note": "By formal charges, its ions' shifts give a polarisation in µC/cm² of 0 in r²SCAN+rVV10, 0 in PBEsol and 2.7 in the LDA. Its own record lists a doubt.", "r²SCAN+rVV10": 4.4, "PBEsol": 3.3, "LDA": 4.4}, {"member": "(110)", "note": "By formal charges, its ions' shifts give a polarisation in µC/cm² of 4 in r²SCAN+rVV10, 4.9 in PBEsol and 4.1 in the LDA. Its own record lists a doubt.", "r²SCAN+rVV10": 1.6, "PBEsol": 1.9, "LDA": 3.2}], "agreement": {"margin": 0.3, "all methods": {"on_each_member's_sign": {"agree": 2, "disagree": 0}, "on_each_pair's_order": {"agree": 1, "disagree": 0}}, "PBEsol against r²SCAN+rVV10": {"on_each_member's_sign": {"agree": 2, "disagree": 0}, "on_each_pair's_order": {"agree": 1, "disagree": 0}, "mean_difference": -0.4, "mean_absolute_difference_as_percent_of_the_mean_size": 23.3, "mean_absolute_difference_in_changes_between_members_as_percent_of_their_mean_size": 50.0}, "LDA against r²SCAN+rVV10": {"on_each_member's_sign": {"agree": 2, "disagree": 0}, "on_each_pair's_order": {"agree": 1, "disagree": 0}, "mean_difference": 0.8, "mean_absolute_difference_as_percent_of_the_mean_size": 26.7, "mean_absolute_difference_in_changes_between_members_as_percent_of_their_mean_size": 57.1}}}, {"quantity": "the permittivity between fields of ±1 MV/cm normal to the film", "methods_and_checks": ["DFT in VASP at 0 K, in small ordered cells, from structures that the learned potential PET-MAD proposed. Each functional has its own relaxations. Of the checks against measurements that bear on such cells, r²SCAN+rVV10 passed none and missed 1, as the members' records say. A doped cell is one arrangement in one shape of cell, either of which can decide the sign of a change."], "members": [{"member": "(101)", "note": "Its own record lists a doubt.", "r²SCAN+rVV10": 263.0, "PBEsol": 316.0, "LDA": 235.0}, {"member": "(110)", "note": "The field switches it in r²SCAN+rVV10 and PBEsol. Its own record lists a doubt.", "r²SCAN+rVV10": 345.0, "PBEsol": 366.0, "LDA": 212.0}], "agreement": {"margin": 7.0, "all methods": {"on_each_member's_sign": {"agree": 2, "disagree": 0}, "on_each_pair's_order": {"agree": 0, "disagree": 1}}, "PBEsol against r²SCAN+rVV10": {"on_each_member's_sign": {"agree": 2, "disagree": 0}, "on_each_pair's_order": {"agree": 1, "disagree": 0}, "mean_difference": 37.0, "mean_absolute_difference_as_percent_of_the_mean_size": 12.2, "mean_absolute_difference_in_changes_between_members_as_percent_of_their_mean_size": 39.0}, "LDA against r²SCAN+rVV10": {"on_each_member's_sign": {"agree": 2, "disagree": 0}, "on_each_pair's_order": {"agree": 0, "disagree": 1}, "mean_difference": -80.5, "mean_absolute_difference_as_percent_of_the_mean_size": 26.5, "mean_absolute_difference_in_changes_between_members_as_percent_of_their_mean_size": 128.0}}}, {"quantity": "the gap, in eV", "methods_and_checks": ["DFT in VASP at 0 K, in small ordered cells, from structures that the learned potential PET-MAD proposed. Each functional has its own relaxations, but for the hybrids and any G₀W₀, which are on the r²SCAN+rVV10 structures. Of the checks against measurements that bear on such cells, HSE06 passed 1 and missed none, as the members' records say. A doped cell is one arrangement in one shape of cell, either of which can decide the sign of a change."], "members": [{"member": "(101)", "note": "Its own record lists a doubt.", "r²SCAN+rVV10": 2.34, "PBEsol": 1.97, "LDA": 1.94, "HSE06": 3.54, "dielectric-dependent hybrid": 3.2}, {"member": "(110)", "note": "Its own record lists a doubt.", "r²SCAN+rVV10": 2.34, "PBEsol": 1.99, "LDA": 1.95, "HSE06": 3.56, "dielectric-dependent hybrid": 3.18}], "agreement": {"margin": 0.02, "all methods": {"on_each_member's_sign": {"agree": 2, "disagree": 0}, "on_each_pair's_order": {"agree": 0, "disagree": 0, "too_close_to_tell": 1}}, "PBEsol against r²SCAN+rVV10": {"on_each_member's_sign": {"agree": 2, "disagree": 0}, "on_each_pair's_order": {"agree": 0, "disagree": 0, "too_close_to_tell": 1}, "mean_difference": -0.36, "mean_absolute_difference_as_percent_of_the_mean_size": 15.4, "mean_absolute_difference_in_changes_between_members_as_percent_of_their_mean_size": null}, "LDA against r²SCAN+rVV10": {"on_each_member's_sign": {"agree": 2, "disagree": 0}, "on_each_pair's_order": {"agree": 0, "disagree": 0, "too_close_to_tell": 1}, "mean_difference": -0.395, "mean_absolute_difference_as_percent_of_the_mean_size": 16.9, "mean_absolute_difference_in_changes_between_members_as_percent_of_their_mean_size": null}, "HSE06 against r²SCAN+rVV10": {"on_each_member's_sign": {"agree": 2, "disagree": 0}, "on_each_pair's_order": {"agree": 0, "disagree": 0, "too_close_to_tell": 1}, "mean_difference": 1.21, "mean_absolute_difference_as_percent_of_the_mean_size": 51.7, "mean_absolute_difference_in_changes_between_members_as_percent_of_their_mean_size": null}, "dielectric-dependent hybrid against r²SCAN+rVV10": {"on_each_member's_sign": {"agree": 2, "disagree": 0}, "on_each_pair's_order": {"agree": 0, "disagree": 0, "too_close_to_tell": 1}, "mean_difference": 0.85, "mean_absolute_difference_as_percent_of_the_mean_size": 36.3, "mean_absolute_difference_in_changes_between_members_as_percent_of_their_mean_size": null}}}]}